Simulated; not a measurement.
{"formula": "C12H12AgN3O5", "space_group": "P-1", "property": "relaxed structure and formation energy", "method": {"name": "r²SCAN+rVV10", "program": "dft", "known_error": "On molecular and organic crystals with hydrogen in our tests, none with a Hubbard U, it put 14 formation energies 0.1 eV per atom below their measured enthalpies, and made volumes 5% too small, on average. Its competing phases and elements may have used any of our builds. Put on one zero, their energies agreed within 0.13 meV per atom in nine of ten, but about one magnetic run in fifty ended in another state."}, "notes": ["The hull is built from a list of measured and predicted phases of these elements, in the same method. Most of those were relaxed by a learned potential and then loosely by DFT, which in a few left the potential's cell as it was.", "In our tests the cohesive energies of 22 transition metals missed by 0.4 eV per atom on average, and a compound carries its elements' errors in proportion.", "The formation energy leaves out zero-point energy, which matters with so much hydrogen.", "An organic compound can lie far above the hull and still keep, since its bonds change only over high barriers.", "The groups are judged by their atoms' distances, and leave out bonds to metals.", "A label such as C1 counts that element's sites, in the structure's order.", "The formation energy is relative to fcc Ag, graphite, O₂ molecules, N₂ molecules and H₂ molecules.", "Our list of phases has no other structure of this formula, so none was compared.", "r²SCAN+rVV10 puts Cu's and Ag's filled d levels too high, so such a compound's gap is typically 0.6 to 1.1 eV too narrow, and can close."], "caution": "Some of these results are doubtful; see the notes after them.", "values": {"formation_energy_eV_per_atom": -0.174, "energy_above_hull_meV_per_atom": 376, "cohesive_energy_eV_per_atom": 4.79, "band_gap_eV": 2.23, "gap_is_direct": false, "least_direct_gap_eV": 2.27, "density_g_per_cm3": 2.11, "volume_Å3_per_atom": 9.2, "magnetic_order": "none", "covalent_groups_of_non_metals_per_formula_unit": {"C12H12N2O2": 1, "NO3": 1}, "dimensions_of_bonding": 2, "is_polar": false, "nearest_neighbours_Å": {"C–H": 1.08, "O–N": 1.24, "C–N": 1.28, "C–O": 1.35, "C–C": 1.38, "Ag–N": 2.26}, "neighbours": {"Ag": "2 N at 2.26 and 2.28 Å and 3 O (1 at 2.36, 1 at 2.59 and 1 at 2.78 Å) [1 more N at 2.97 Å]", "C1, C2, C4 and C6": "1 H at 1.08 to 1.09 Å and 2 C at 1.38 to 1.40 Å (C–C–C 120°)", "C3 and C7": "3 C at 1.40 to 1.46 Å", "C5 and C11": "1 N at 1.28 Å, 1 O at 1.35 Å and 1 C at 1.46 Å", "C8 and C12": "2 H at 1.09 to 1.10 Å (107 to 108° apart), 1 N at 1.47 Å and 1 C at 1.53 to 1.54 Å (N–C–C 104°)", "C9 and C10": "2 H at 1.09 Å (110° apart), 1 O at 1.45 to 1.46 Å and 1 C at 1.53 to 1.54 Å (O–C–C 104°)", "O1": "1 N at 1.28 Å and 2 Ag at 2.36 and 2.59 Å", "O2 and O5": "2 C at 1.35 to 1.46 Å (106 to 107° apart)", "O3": "1 N at 1.24 Å", "O4": "1 N at 1.24 Å and 1 Ag at 2.78 Å (N–O–Ag 86°)", "N1 and N3": "2 C (1 at 1.28 and 1 at 1.47 Å) (107 to 108° apart) and 1 Ag at 2.26 to 2.28 Å", "N2": "3 O (2 at 1.24 and 1 at 1.28 Å)", "H1, H2, H3, H4, H5, H6, H7, H8, H9, H10, H11 and H12": "1 C at 1.08 to 1.10 Å"}, "lowest_mixture_of_other_formulas": [{"formula": "C", "share_of_atoms": 0.311}, {"formula": "(NH4)4(CO3)(HCO3)2·H2O", "space_group": "Fmm2", "share_of_atoms": 0.28, "formation_energy_eV_per_atom": -0.915, "structure_is_from": "the Materials Project"}, {"formula": "NH4CH2O2N", "space_group": "Ibam", "share_of_atoms": 0.25, "formation_energy_eV_per_atom": -0.731, "structure_is_from": "the Materials Project"}, {"formula": "(NH4)2CO3·H2O", "space_group": "Pnma", "share_of_atoms": 0.129, "formation_energy_eV_per_atom": -0.855, "structure_is_from": "OQMD"}, {"formula": "Ag", "share_of_atoms": 0.03}], "energy_above_that_mixture_meV_per_atom": 376}, "structure": {"cell": {"a": 6.6, "b": 8.519, "c": 11.607, "alpha": 74.53, "beta": 87.52, "gamma": 74.9}, "sites": [["Ag", "2i", 0.2003, 0.0258, 0.3654], ["C", "2i", -0.0135, -0.0091, 0.1218], ["C", "2i", 0.0488, 0.633, 0.531], ["C", "2i", 0.0771, 0.4585, 0.3954], ["C", "2i", 0.1252, 0.5921, 0.4271], ["C", "2i", 0.1513, 0.4188, 0.2836], ["C", "2i", 0.1906, 0.936, 0.9522], ["C", "2i", 0.1789, 0.9266, 0.0744], ["C", "2i", 0.2077, 0.3158, 0.1255], ["C", "2i", 0.3066, 0.4645, 0.106], ["C", "2i", 0.3127, 0.3292, 0.7995], ["C", "2i", 0.3672, 0.8478, 0.1513], ["C", "2i", 0.394, 0.243, 0.6999], ["O", "2i", 0.179, 0.9843, 0.574], ["O", "2i", 0.2441, 0.5292, 0.2096], ["O", "2i", 0.3748, 0.8251, 0.7289], ["O", "2i", 0.4724, 0.8084, 0.5503], ["O", "2i", 0.4712, 0.2474, 0.8952], ["N", "2i", 0.1266, 0.2957, 0.2467], ["N", "2i", 0.3456, 0.8702, 0.6189], ["N", "2i", 0.3934, 0.8588, 0.2574], ["H", "2i", -0.0273, -0.0161, 0.2164], ["H", "2i", 0.0861, 0.7367, 0.5552], ["H", "2i", 0.0782, 0.339, 0.0621], ["H", "2i", 0.2218, 0.6642, 0.3703], ["H", "2i", 0.2482, 0.5674, 0.0267], ["H", "2i", 0.1634, 0.3084, 0.835], ["H", "2i", 0.3382, 0.887, 0.914], ["H", "2i", 0.3051, 0.4638, 0.7745], ["H", "2i", 0.3005, 0.1607, 0.686], ["H", "2i", 0.3218, 0.2006, 0.1192], ["H", "2i", 0.4018, 0.3325, 0.6139], ["H", "2i", 0.4772, 0.4257, 0.1076]], "relaxed_in": "r²SCAN+rVV10", "before_relaxation": {"source": "a measured one from the Crystallography Open Database", "space_group": "P-1", "cell": {"a": 7.1, "b": 8.9, "c": 11.174, "alpha": 71.12, "beta": 88.46, "gamma": 75.42}, "sites": [["Ag", "2i", 0.2322, 0.031, 0.383], ["C", "2i", 0.0027, 0.0047, 0.123], ["C", "2i", 0.0168, 0.642, 0.5204], ["C", "2i", 0.0736, 0.4649, 0.3922], ["C", "2i", 0.0893, 0.6067, 0.4134], ["C", "2i", 0.1492, 0.4295, 0.2776], ["C", "2i", 0.1696, 0.9312, 0.9521], ["C", "2i", 0.1741, 0.9361, 0.0754], ["C", "2i", 0.2458, 0.3225, 0.1261], ["C", "2i", 0.2721, 0.4947, 0.0861], ["C", "2i", 0.3383, 0.3008, 0.7929], ["C", "2i", 0.3562, 0.8637, 0.1554], ["C", "2i", 0.4099, 0.2269, 0.6898], ["O", "2i", 0.1767, 0.9428, 0.5997], ["O", "2i", 0.178, 0.5596, 0.183], ["O", "2i", 0.2986, 0.7271, 0.7609], ["O", "2i", 0.425, 0.7563, 0.5819], ["O", "2i", 0.4964, 0.2245, 0.8927], ["N", "2i", 0.1837, 0.2933, 0.2573], ["N", "2i", 0.3044, 0.8065, 0.6494], ["N", "2i", 0.3876, 0.8711, 0.265], ["H", "2i", 0.0038, 0.0076, 0.2073], ["H", "2i", 0.0286, 0.7393, 0.5341], ["H", "2i", 0.145, 0.3147, 0.0705], ["H", "2i", 0.1505, 0.6802, 0.3541], ["H", "2i", 0.2082, 0.5606, 0.0011], ["H", "2i", 0.2152, 0.274, 0.8247], ["H", "2i", 0.2857, 0.8836, 0.9193], ["H", "2i", 0.3166, 0.4217, 0.761], ["H", "2i", 0.3281, 0.156, 0.68], ["H", "2i", 0.3697, 0.2422, 0.1236], ["H", "2i", 0.408, 0.3141, 0.6076], ["H", "2i", 0.412, 0.4932, 0.0847]]}}, "measured": ["The calculation began from the structure of COD 7018966 (Zhao et al., Dalton Transactions, 2012, doi:10.1039/c2dt30134b)."], "notes_on_the_results": {"notes": ["DFT reaches this structure both by itself and after a learned potential has taken the relaxation's first steps. No distortion of lower symmetry was looked for, except any that an order of spins or orbitals brings, so the crystal may be unstable against one.", "The crystal's relaxation moved far from the starting structure.", "Its volume ends 6% smaller and its cell's a ends 7% shorter than in the measured structure from which it began. The calculation leaves out thermal and zero-point expansion.", "Through its 3 O, Ag shares edges with 1 Ag and 1 N, and a corner with 1 N. Through its 3 O, N2 shares an edge with 1 Ag, and a corner with 1 Ag. That count leaves out C.", "The strongest bonds, judged by their lengths, form layers, and the shortest contact between those is H–H at 2.22 Å. Between atoms other than H it is C–O at 3.05 Å.", "No moments survive from a start with parallel spins.", "The band gap is indirect, from the zone-boundary point k = (0.5, 0, 0) to the zone-boundary point k = (0, 0.5, 0.5). The least direct gap lies at the zone-boundary point k = (0, 0.5, 0.5). Here k is in the reciprocal axes of the conventional cell."]}, "run_times": {"relaxation_and_ground_state": ["The learned potential PET-MAD, first guess at the structure, which DFT may not use (66 atoms): 43 s on 4 vCPUs (Intel Xeon).", "r²SCAN+rVV10 single point, 2 runs (66 atoms, 18 k-points, spin-polarised): 18 to 24 s each on 16 vCPUs (AMD EPYC).", "r²SCAN+rVV10 relaxation, 6 runs (66 atoms): from 12 s (18 k-points, 2 steps) to 87 s (18 k-points, 26 steps) on 16 vCPUs (AMD EPYC), summing to 3.9 min.", "r²SCAN+rVV10 single point with band energies, 2 runs (66 atoms, 18 k-points): 25 s (bands at 52 k-points) and 50 s (bands at 111 k-points) on 16 vCPUs (AMD EPYC).", "Together these used 96 vCPU-minutes."]}}